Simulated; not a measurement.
{"formula": "Y(CN2)F", "space_group": "P2_1/m", "property": "point defect", "of": {"defect": "O on F's site"}, "method": {"name": "DD-RSH-CAM supercell at one k-point, with the atoms held where r²SCAN left them after a search in PBEsol, and corrected for its size", "program": "VASP 6.6.1, with our DFT code for the band gap and the permittivities, and pydefect 0.10.1 for the correction", "known_error": "Four deep acceptors' levels were 0.4 to 1.2 eV deeper than measured."}, "notes": ["Charges from +1 to −1 were calculated, in a supercell of 80 atoms whose images lie 10.5 Å apart. There, at one mean-value k-point, away from Γ, VASP relaxed eight defect structures with PBEsol, and then, with r²SCAN, the best at each charge that the defect held. A relaxation stops, often at its first step in the second functional, once it is predicted to gain under 4 meV more in the first or 8 meV in the second, and that gain is counted. One that runs out of steps may have up to 50 meV left. The size correction (after Kumagai and Oba) uses a static permittivity of 8.2 to 13.9 by axis.", "Only the nearest neighbours are listed, so longer bonds may be left out.", "In our tests on seven alkali halides, DD-RSH-CAM's gap was within 0.45 eV of the measured one in five, and 0.8 and 1.3 eV too wide in the two fluorides. So this gap may be too wide, and levels may lie nearer one edge or both than is given.", "The remaining notes are on the crystal's structure and ground state.", "The gap in r²SCAN is typically 20 to 30% too narrow, by our tests."], "structure": {"cell": {"a": 5.421, "b": 3.504, "c": 6.452, "beta": 97.38}, "sites": [["Y", "2e", 0.1443, 0.25, 0.2687], ["C", "2e", 0.3517, 0.25, 0.8318], ["N", "2e", 0.1381, 0.25, 0.8803], ["N", "2e", 0.5595, 0.25, 0.7831], ["F", "2e", 0.8346, 0.25, 0.4867]], "relaxed_in": "r²SCAN", "starting_structure": "a calculated one from the Alexandria database"}, "values": {"host_band_gap_eV": 5.74, "stable_charges": [0, -1], "further_charges_may_be_stable": true, "transition_levels": [{"charges": "0/-1", "above_valence_band_eV": 1.43, "below_conduction_band_eV": 4.3}]}, "ground_state": {"method": "r²SCAN", "program": "our DFT code", "energy_above_hull_meV_per_atom": 12, "magnetic_order": "none"}, "notes_on_the_results": {"notes": ["VASP then ran DD-RSH-CAM on two of the defect's structures and on the perfect cell, with the atoms held. Those are the states that were stable in r²SCAN or might become so, and the hybrid hasn't tested any other charge. The valence-band top is the perfect cell's highest level, moved by r²SCAN's step from its k-point to the true top, and the gap of 5.7 eV is DD-RSH-CAM's by our DFT code. DD-RSH-CAM's share of exact exchange falls from 100% at short range to 26% at long range, which is the inverse of the crystal's electronic permittivity, and is half way between at 0.3 Å.", "As the Fermi level rises through the gap, the defect's charge goes from 0 to −1. (0/−1) lies 1.43 eV above the valence-band top and 4.30 eV below the conduction-band bottom. No positive state was found to be stable in the gap (but no starting structure put a second hole into the first one's distortion).", "Counting from the valence-band top, the study from r²SCAN's energies, in HSE06's gap of 4.6 eV, has (0/−1) at 1.00 eV. That puts (0/−1) 3.56 eV below HSE06's conduction-band bottom. That study's energy at a charge of 0 isn't plain r²SCAN's, whose self-interaction tends to spread a carrier. The trapped hole's energy is taken from its orbital, as calculated in the same structure without that carrier.", "At a charge of −1, it has 3 Y at 2.18 Å, 2 F at 2.59 Å, 1 N at 2.64 Å and 2 C at 2.87 Å, where F had 3 Y at 2.32 to 2.35 Å, 2 F at 2.50 Å, 1 N at 2.57 Å and 2 C at 2.79 Å. At a charge of 0, with one unpaired electron and 83% of the atoms' spin on one O, it has 3 Y at 2.31 Å, 2 F at 2.49 Å, 2 N at 2.57 to 2.73 Å and 2 C at 2.85 Å, where F had 3 Y at 2.32 to 2.35 Å, 2 F at 2.50 Å, 2 N at 2.57 to 2.84 Å and 2 C at 2.79 Å.", "With self-interaction taken out, the study in r²SCAN traps a hole 1.00 eV from the valence-band top, at a charge of 0. Methods can differ by half an eV or more on such a carrier, even on one structure."]}, "run_times": {"this_property": ["Our DFT code, r²SCAN DFPT permittivity and Born charges with their ground state (10 atoms, 80 k-points, further k-points of its own for the field's response): 7 s on 16 vCPUs (AMD EPYC).", "Our DFT code, RPA@r²SCAN dielectric matrix at one q-point with its ground state (10 atoms, 4 k-points, 1,091 empty bands, 150 eV screening cutoff): 18 s on 16 vCPUs (Intel Xeon).", "Our DFT code, DD-RSH-CAM single point (10 atoms, 48 k-points): 28 s on 16 vCPUs (Intel Xeon).", "Our DFT code, DD-RSH-CAM's screened stand-in single point with band energies (10 atoms, 48 k-points, bands at 1 k-point): 16 s on 16 vCPUs (AMD EPYC).", "Our DFT code, r²SCAN single point (10 atoms, 80 k-points): 6 s on 4 vCPUs (Intel Xeon).", "Our DFT code, HSE06 single point with band energies (10 atoms, 48 k-points, bands at 1 k-point): 19 s on 16 vCPUs (AMD EPYC).", "Our DFT code, r²SCAN single point with band energies (10 atoms, 160 k-points, bands at 4 k-points): 9 s on 4 vCPUs (Intel Xeon).", "Our DFT code, r²SCAN DFPT Γ-point phonons, permittivity and Born charges with their ground state (10 atoms, 80 k-points, further k-points of its own for the field's response): 14 s on 16 vCPUs (AMD EPYC).", "pydefect, finite-size charge corrections, 17 runs: 2 to 5 s each on 4 vCPUs, summing to 48 s.", "Its runs, timed or not, include those on the perfect crystal, and the semilocal search for the defect's structures."]}}